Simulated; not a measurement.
{"formula": "MgRh2Zn8", "space_group": "C2/m", "property": "relaxed structure and formation energy", "method": {"name": "r²SCAN", "program": "dft", "known_error": "On alloys and other crystals with few anions or none in our tests, it missed measured formation enthalpies by 0.05 eV per atom and volumes by 1.5% on average. Its competing phases and elements may have used any of our builds. Put on one zero, their energies agreed within 0.13 meV per atom in nine of ten, but about one magnetic run in fifty ended in another state."}, "notes": ["A learned potential took the relaxation's first steps, and DFT finished it. No distortion of lower symmetry was looked for, except any that an order of spins or orbitals brings, so the crystal may be unstable against one.", "The hull is built from a list of measured and predicted phases of these elements, in the same method. Most of those were relaxed by a learned potential and then loosely by DFT, which in a few left the potential's cell as it was.", "In our tests the cohesive energies of 22 transition metals missed by 0.4 eV per atom on average, and a compound carries its elements' errors in proportion.", "The states at the Fermi level are averaged over about 0.1 eV.", "A label such as Zn1 counts that element's sites, in the structure's order.", "The formation energy is relative to hcp Mg, fcc Rh and hcp Zn.", "Our list of phases has no other structure of this formula, so none was compared."], "structure": {"cell": {"a": 12.794, "b": 4.183, "c": 6.729, "beta": 116.54}, "sites": [["Mg", "2a", 0, 0, 0], ["Rh", "4i", 0.2514, 0, 0.3111], ["Zn", "4i", 0.1009, 0, 0.4752], ["Zn", "4i", 0.2096, 0, 0.8941], ["Zn", "4i", 0.3686, 0, 0.7421], ["Zn", "4i", 0.4385, 0, 0.2678]], "relaxed_in": "r²SCAN", "before_relaxation": {"source": "a calculated one from the Alexandria database", "space_group": "C2/m", "cell": {"a": 12.943, "b": 4.242, "c": 6.833, "beta": 116.74}, "sites": [["Mg", "2a", 0, 0, 0], ["Rh", "4i", 0.2521, 0, 0.3101], ["Zn", "4i", 0.1019, 0, 0.4746], ["Zn", "4i", 0.2073, 0, 0.8942], ["Zn", "4i", 0.3682, 0, 0.7451], ["Zn", "4i", 0.4397, 0, 0.267]]}}, "values": {"formation_energy_eV_per_atom": -0.252, "energy_above_hull_meV_per_atom": 85, "cohesive_energy_eV_per_atom": 2.47, "band_gap_eV": 0.0, "states_at_fermi_level_per_eV_per_atom": 0.28, "unenhanced_sommerfeld_coefficient_mJ_per_K2_per_mol_of_atoms": 0.65, "density_g_per_cm3": 7.76, "volume_Å3_per_atom": 14.65, "magnetic_order": "none", "dimensions_of_bonding": 3, "is_polar": false, "nearest_neighbours_Å": {"Zn–Zn": 2.48, "Rh–Zn": 2.52, "Mg–Zn": 2.76}, "neighbours": {"Mg": "12 Zn at 2.76 to 3.08 Å and 2 Rh at 2.95 Å", "Rh": "10 Zn at 2.52 to 2.75 Å and 1 Mg at 2.95 Å", "Zn1": "8 Zn at 2.53 to 2.90 Å, 3 Rh (1 at 2.61 and 2 at 2.75 Å) and 1 Mg at 2.86 Å", "Zn2": "7 Zn at 2.48 to 2.88 Å, 3 Rh (1 at 2.61 and 2 at 2.67 Å) and 1 Mg at 3.07 Å", "Zn3": "6 Zn (4 at 2.50 to 2.68 and 2 at 3.08 to 3.24 Å), 3 Rh (2 at 2.52 and 1 at 2.60 Å) and 2 Mg at 2.76 Å", "Zn4": "10 Zn at 2.50 to 3.24 Å, 1 Rh at 2.54 Å and 2 Mg at 3.08 Å"}, "shortest_distances_of_other_pairs_Å": {"Rh–Rh": 3.3}, "lowest_mixture_of_other_formulas": [{"formula": "Rh2Zn11", "space_group": "I-43m", "share_of_atoms": 0.473, "formation_energy_eV_per_atom": -0.275, "structure_is_from": "the Materials Project"}, {"formula": "Mg2RhZn3", "space_group": "R-3m", "share_of_atoms": 0.273, "formation_energy_eV_per_atom": -0.399, "structure_is_from": "Alexandria"}, {"formula": "RhZn3", "space_group": "I4/mmm", "share_of_atoms": 0.255, "formation_energy_eV_per_atom": -0.386, "structure_is_from": "Alexandria"}], "energy_above_that_mixture_meV_per_atom": 85}, "notes_on_the_results": {"notes": ["No lower state came from starting with parallel or opposed spins."]}, "run_times": {"relaxation_and_ground_state": ["The learned potential PET-MAD, first guess at the structure, which DFT may not use (11 atoms): 19 s on 4 vCPUs (AMD EPYC).", "r²SCAN single point, 5 runs (11 atoms): from 16 s (225 k-points, light settings) to 19 s (60 k-points, spin-polarised) on 4 vCPUs (Intel Xeon), summing to 85 s.", "r²SCAN single point, 9 runs: from 4 s (11 atoms, 225 k-points, spin-polarised, light settings) to 31 s (22 atoms, 120 k-points, spin-polarised, light settings) on 16 vCPUs, summing to 2.5 min.", "r²SCAN relaxation (11 atoms, 270 k-points, 8 steps): 13 s on 16 vCPUs (AMD EPYC).", "r²SCAN single point with band energies (11 atoms, 288 k-points, bands at 424 k-points): 30 s on 16 vCPUs (Intel Xeon).", "Together these used 59 vCPU-minutes."]}}